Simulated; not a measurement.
{"formula": "C14H14O2", "space_group": "P-1", "property": "effective masses", "method": {"name": "r²SCAN+rVV10 without spin–orbit coupling or phonons, as the bare bands' conductivity masses, averaged over each edge's carriers at 300 K", "program": "The DFT code and BoltzTraP2 26.3.1"}, "notes": ["A carrier's mass is the harmonic mean over directions.", "The distance to the next band is the least at one k-point, among the states within 0.1 eV of the edge.", "Coordinates of k are in the reciprocal axes of the conventional cell.", "The remaining notes are on the crystal's structure and ground state.", "In a crystal of molecules, the gap in r²SCAN+rVV10 was typically 35 to 45% narrower than by G₀W₀ in our tests."], "values": {"electron_mass_mₑ": 3.1, "electron_masses_by_direction_mₑ": {"at 2° from a": 1.7, "at 3° from the normal to the ac plane": 2.9, "at 6° from the normal to the ab plane": 26}, "electron_density_of_states_mass_mₑ": 3.7, "effective_density_of_conduction_states_at_300_K_per_cm3": 1.8e+20, "conduction_bottom_at": "zone-boundary point k = (0.5, 0, 0)", "distance_to_the_next_conduction_band_eV": 0.14, "hole_mass_mₑ": 5.8, "hole_masses_by_direction_mₑ": {"at 8° from a": 2.5, "at 20° from [110]": 11, "at 17° from the normal to the ab plane": 24}, "hole_density_of_states_mass_mₑ": 5.4, "effective_density_of_valence_states_at_300_K_per_cm3": 3.1e+20, "valence_top_at": "zone-boundary point k = (0.5, 0, 0)", "distance_to_the_next_valence_band_eV": 0.13}, "structure": {"cell": {"a": 5.172, "b": 9.764, "c": 10.857, "alpha": 88.9, "beta": 107.29, "gamma": 102.98}, "sites": [["C", "2i", 0.0372, 0.3302, 0.196], ["C", "2i", 0.0627, 0.3185, 0.9806], ["C", "2i", 0.0914, 0.3477, 0.7649], ["C", "2i", 0.1407, 0.9819, 0.3298], ["C", "2i", 0.1703, 0.8859, 0.4398], ["C", "2i", 0.1923, 0.7779, 0.0596], ["C", "2i", 0.2027, 0.9596, 0.222], ["C", "2i", 0.1812, 0.3729, 0.1071], ["C", "2i", 0.2212, 0.7641, 0.8421], ["C", "2i", 0.2176, 0.714, 0.2836], ["C", "2i", 0.3035, 0.8315, 0.1981], ["C", "2i", 0.3345, 0.8169, 0.9693], ["C", "2i", 0.2997, 0.6592, 0.5232], ["C", "2i", 0.3171, 0.7707, 0.4246], ["H", "2i", 0.0361, 0.1627, 0.5513], ["H", "2i", 0.0644, 0.075, 0.3391], ["H", "2i", 0.0856, 0.6169, 0.5224], ["H", "2i", 0.1264, 0.3719, 0.2953], ["H", "2i", 0.1781, 0.0349, 0.1466], ["H", "2i", 0.2843, 0.9468, 0.5312], ["H", "2i", 0.3356, 0.7958, 0.7734], ["H", "2i", 0.3186, 0.6288, 0.2747], ["H", "2i", 0.3809, 0.4476, 0.1339], ["H", "2i", 0.3832, 0.5714, 0.504], ["H", "2i", 0.4215, 0.7033, 0.6202], ["H", "2i", 0.4621, 0.1794, 0.5585], ["H", "2i", 0.5388, 0.8878, 1.0008], ["H", "2i", 0.5317, 0.8587, 0.2242], ["O", "2i", 0.214, 0.3629, 0.8952], ["O", "2i", 0.2397, 0.3881, 0.6979]], "relaxed_in": "r²SCAN+rVV10", "starting_structure": "a measured one from the Crystallography Open Database"}, "ground_state": {"method": "r²SCAN+rVV10", "program": "dft", "energy_above_hull_meV_per_atom": 165, "magnetic_order": "none"}, "notes_on_the_results": {"notes": ["The remaining notes are on the crystal's structure and ground state.", "Its volume ends 7% smaller than in the measured structure from which it began. The calculation leaves out thermal and zero-point expansion."], "on_the_method": {"known_error": "We have no test on crystals of molecules or on bands as narrow as its electrons' and holes', whose masses depend strongly on the functional, and whose real carriers often hop as small polarons."}}, "run_times": {"this_property": ["r²SCAN+rVV10 single point with band energies, 4 runs (60 atoms, 20 k-points): from 23 s (bands at 64 k-points) to 47 s (bands at 320 k-points) on 16 vCPUs (Intel Xeon), summing to 2.4 min.", "BoltzTraP2, band interpolation and Boltzmann transport (60 atoms, 7 bands, 242 irreducible k-points): 2 s on 4 vCPUs (AMD EPYC).", "Together these used 39 vCPU-minutes."]}}